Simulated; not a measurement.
{"molecule": "Hf(OMe)3(SMe)", "what": "How (methanethiolato)trimethoxohafnium ionises, takes up an electron and breaks into ions, in the gas", "formula": "C4H12HfO3S", "ligands": {"OMe": "methoxo", "SMe": "methanethiolato"}, "about": "Each species is calculated as one molecule in vacuum, in its lowest form found. Molecules are chosen to fill series, and some have never been made.", "series": ["The ions of M(OMe)3(SMe), in the gas", "The ions of Hf(SMe)X3, in the gas", "The ions of Hf(OMe)3X, in the gas", "The ions of Hf(OMe)₄₋ₙ(SMe)ₙ, in the gas", "Ions by the loss of OMe from M(OMe)3(SMe), in the gas", "Ions by the loss of X from Hf(SMe)X3, in the gas", "Ions by the loss of OMe from Hf(OMe)3X, in the gas", "Ions by the loss of SMe from M(OMe)3(SMe), in the gas", "Ions by the loss of SMe from Hf(SMe)X3, in the gas", "Ions by the loss of X from Hf(OMe)3X, in the gas"], "method": {"program": "PySCF 2.15.1, with density fitting. Our own code converges most of its orbitals, by direct minimisation, moves the atoms, and does some of its sums in a faster order.", "structures": "Relaxed in ωB97X-D3(BJ) and def2-TZVP (def2-SVP on C and H past 12 atoms), with core potentials beyond Kr, and with diffuse s and p functions for an anion. Differences of its forces gave the harmonic vibrations. Hirshfeld's charges and spins rest on spherical, spin-restricted Hartree–Fock atoms in their ground configurations, with fractional fillings.", "search": "A neutral's shapes, conformers and spins were searched with the learned potential OrbMol-v2, and then with DFT. Each ion was relaxed in its likely spins, first in def2-SVP, from the neutral's structure, from forms that the potential proposed and, with up to 8 atoms, from stretched and bent ones. SMe⁺ also started with a hydrogen moved on to the radical's N, O or S. An ion is given in the lowest form that any start reached, even if its bonds changed. Other isomers weren't searched for, and may lie lower.", "energies": "Differences of single points on those structures, with all electrons and scalar relativity (X2C), in x2c-TZVPPall with diffuse s, p and d functions (on H, x2c-TZVPall with a diffuse s). Each electronic state is the lowest found in ωB97X-D3(BJ), and the other methods start from it. Open shells are unrestricted, and so is a singlet where that was found to lower it. The main method is ωB97M-V, whose VV10 term is added after convergence, and B2GP-PLYP is a double hybrid. Each species has the spin that is lowest in ωB97M-V, unless all three other functionals put another lower. PBE0, and r²SCAN more so, tend to spread a hole or an extra electron too widely, which makes such ions too stable. An anion counts only if it holds its electron, in ωB97M-V and at its own structure, since the energy of one that doesn't depends on the basis.", "shared_terms": "Every method's value includes the same spin–orbit shift, from two-component X2C with Boettger's screening, in a split-valence basis, with 30% exact and 70% non-collinear Slater exchange, whose spin part is scaled where a transition metal's spin would otherwise change. In tests that scaling itself lowered a state by up to 0.14 eV (2% of an ionisation energy), and which states had it isn't recorded. The shift can also miss much of a degenerate level's lowering, which matters most in small radicals of heavy metals. Adiabatic values and thresholds are for 0 K, with the same unscaled zero-point energies. Vertical ones have none. An affinity is positive where the anion lies below the neutral.", "neutrals_whose_search_was_refined_in_PBE0-D3(BJ)_in_dft": ["Hf(OMe)3(SMe)", "OCH3", "Hf(OMe)3", "SMe"]}, "checks_against_measurements": ["On 24 measured vertical ionisation energies of transition metals' compounds (d⁰ and d¹⁰ halides and oxides, metallocenes and two carbonyls), ωB97M-V is off by a mean of 0.22 eV (2.3%), which passes the limit of 5% that was set beforehand, as do its trends. It had no case like this one, so this counts as unchecked.", "On 23 measured adiabatic ionisation energies of transition metals' compounds (small oxides, carbonyls, Cp compounds and three monofluorides), ωB97M-V is off by a mean of 0.22 eV (2.9%), which passes the limit of 5% that was set beforehand, as do its trends. It had no case like this one, so this counts as unchecked.", "On 36 measured adiabatic electron affinities of transition metals' compounds (mostly oxides and carbonyls, with only two halides), ωB97M-V is off by a mean of 0.20 eV (9.8%), which passes the limit of 12% that was set beforehand, as do its trends. It had no case like this one, so this counts as unchecked.", "On 14 measured vertical detachment energies (two thirds of them of metal halides' closed-shell anions), ωB97M-V is off by a mean of 0.13 eV (2.7%), but that is too few to judge. It gave no value for 1 more. Its mean signed error is -2.0%, and its largest is 0.22 eV. Its differences between related molecules are 17% off, and 5 of the 5 that are clearly not zero have the right sign. The other methods' mean errors are PBE0-D3(BJ) 11.1% on 14, r²SCAN-D4 15.0% on 14, B2GP-PLYP-D3(BJ) 5.4% on 14, CCSD(T) 1.2% on 14.", "On 16 measured thresholds of dissociative ionisation (of halomethanes, three hydrides and three carbonyls), ωB97M-V is off by a mean of 0.25 eV (2.1%), which passes the limit of 3% that was set beforehand, as do its trends. It had no case like this one, so this counts as unchecked.", "Vertical affinities and the other thresholds have no check of their own."], "check_of_the_search": "120 of these molecules, of up to 25 atoms, were drawn at random and calculated again from other starts, with twice the search. Of 63 main-group ones, 59 kept their ionisation energies and adiabatic affinity within 0.05 eV (about 0.5% of an ionisation energy), and in 1 a value changed by over 0.2 eV or only one search found the ion. Of 57 with a transition metal, 54 kept their ionisation energies and adiabatic affinity within 0.05 eV (about 0.5% of an ionisation energy), and in none a value changed by over 0.2 eV or only one search found the ion.", "check_in_a_second_code": "Psi4 1.11 repeated ωB97M-V's single points for 56 small molecules drawn at random, from its own first guess and with no search for the electronic state. Of 99 adiabatic ionisation energies and affinities, 88 agree within 0.02 eV (about 0.2% of an ionisation energy, or 1% of an affinity), and 9 differ by over 0.1 eV. In 8 of those Psi4's total energies are the higher, as they would be if it stopped in a higher state. The median difference is 0.3 meV. ", "ionisation": {"vertical_ionisation_energy": {"eV": {"ωB97M-V": 8.46, "PBE0-D3(BJ)": 8.27, "r²SCAN-D4": 8.08, "B2GP-PLYP-D3(BJ)": 8.37}, "agreement": "They agree on its sign, and span 0.38 eV (4% of ωB97M-V's).", "of_which_eV": {"spin–orbit": 0.0}}, "adiabatic_ionisation_energy": {"eV": {"ωB97M-V": 8.01, "PBE0-D3(BJ)": 7.89, "r²SCAN-D4": 7.83, "B2GP-PLYP-D3(BJ)": 7.92}, "agreement": "They agree on its sign, and span 0.18 eV (2% of ωB97M-V's).", "of_which_eV": {"zero-point": 0.01, "spin–orbit": 0.01}}, "the_ion's_relaxation_from_the_neutral's_structure_in_ωB97M-V_eV": -0.47, "the_orbital_that_is_emptied_in_ωB97M-V": {"percent_on": {"S 3p": 82, "O 2p": 5, "H 1s": 5, "Hf 5d": 5}, "rms_radius_Å": 1.6, "without_that_electron_it_is_a": "doublet"}}, "attachment": {"adiabatic_electron_affinity": {"eV": {"ωB97M-V": -0.37, "PBE0-D3(BJ)": -0.32, "r²SCAN-D4": -0.26, "B2GP-PLYP-D3(BJ)": -0.42}, "agreement": "They agree on its sign, and span 0.16 eV (43% of ωB97M-V's).", "of_which_eV": {"zero-point": 0.04, "spin–orbit": -0.06}}, "anion's_vertical_detachment_energy": {"eV": {"ωB97M-V": 1.14, "PBE0-D3(BJ)": 1.17, "r²SCAN-D4": 1.21, "B2GP-PLYP-D3(BJ)": 1.09}, "agreement": "They agree on its sign, and span 0.12 eV (11% of ωB97M-V's).", "of_which_eV": {"spin–orbit": 0.0}}, "the_extra_electron's_orbital_in_the_relaxed_anion_in_ωB97M-V": {"percent_on": {"Hf 5d": 48, "Hf 6s": 32, "S 3p": 5, "beyond the free atoms' filled and partly filled shells": 9}, "rms_radius_Å": 2.1, "without_that_electron_it_is_a": "singlet"}, "notes": ["At the neutral's structure, Hf(OMe)3(SMe)⁻ isn't bound in these calculations, so no vertical affinity is given.", "In ωB97M-V the anion lies above the neutral and a free electron, so it's at best metastable.", "With its dipole of 2.6 D in ωB97M-V, the neutral may hold an electron very weakly at its own structure, farther out than these bases reach."]}, "breaking": {"a_threshold_is": "The least energy that an electron has to bring, for two parts at rest in their lowest forms. An ion can appear later than that, since no barrier or rate of breaking is calculated, and attachment happens only at the molecule's resonances, which aren't calculated either. A negative threshold means that the step gives out energy. To break a bond into neutrals or an ion pair, an electron usually has to excite the molecule first, which can take several eV more than the energy given. Only the breaks that are listed were calculated, and another, such as one within a ligand or the loss of H2 or HX, may need less.", "breaks": [{"parts": [{"species": "Hf(OMe)2(SMe)", "name": "(methanethiolato)dimethoxohafnium", "spins": {"Hf(OMe)2(SMe)": "doublet", "Hf(OMe)2(SMe)⁺": "singlet", "Hf(OMe)2(SMe)⁻": "singlet"}, "in_ωB97M-V_eV": {"adiabatic ionisation energy": 6.03, "adiabatic electron affinity": 0.45}}, {"species": "OCH3", "name": "methoxy radical", "spins": {"OCH3": "doublet", "OCH3⁺": "singlet", "OCH3⁻": "singlet"}, "in_ωB97M-V_eV": {"adiabatic ionisation energy, to OCH3⁺ (rearranged)": 7.17, "adiabatic electron affinity": 1.46}, "notes": ["OCH3⁺ has 1 stretched or broken C–H bond (1.89 Å) and 1 new O–H contact at a bonding distance (0.98 Å).", "In the search's def2-SVP, the lowest form with the neutral's bonds is a triplet 3.5 eV higher, which may not be a minimum."]}], "thresholds": [{"bond dissociation energy at 0 K": "Hf(OMe)3(SMe) → Hf(OMe)2(SMe) + OCH3", "eV": {"ωB97M-V": 5.19, "PBE0-D3(BJ)": 4.98, "r²SCAN-D4": 4.97, "B2GP-PLYP-D3(BJ)": 5.29}, "agreement": "They agree on its sign, and span 0.32 eV (6% of ωB97M-V's).", "of_which_eV": {"zero-point": -0.14, "spin–orbit": 0.06}}, {"dissociative ionisation": "e⁻ + Hf(OMe)3(SMe) → Hf(OMe)2(SMe)⁺ + OCH3 + 2 e⁻", "eV": {"ωB97M-V": 11.23, "PBE0-D3(BJ)": 11.0, "r²SCAN-D4": 11.01, "B2GP-PLYP-D3(BJ)": 11.26}, "agreement": "They agree on its sign, and span 0.26 eV (2% of ωB97M-V's).", "of_which_eV": {"zero-point": -0.09, "spin–orbit": 0.03}, "dissociation_energy_of_Hf(OMe)3(SMe)⁺_into_these_in_ωB97M-V_eV": 3.22}, {"dissociative ionisation": "e⁻ + Hf(OMe)3(SMe) → Hf(OMe)2(SMe) + OCH3⁺ (rearranged) + 2 e⁻", "eV": {"ωB97M-V": 12.37, "PBE0-D3(BJ)": 12.35, "r²SCAN-D4": 12.41, "B2GP-PLYP-D3(BJ)": 12.46}, "agreement": "They agree on its sign, and span 0.11 eV (1% of ωB97M-V's).", "of_which_eV": {"zero-point": -0.02, "spin–orbit": 0.06}, "dissociation_energy_of_Hf(OMe)3(SMe)⁺_into_these_in_ωB97M-V_eV": 4.36}, {"dissociative attachment": "e⁻ + Hf(OMe)3(SMe) → Hf(OMe)2(SMe)⁻ + OCH3", "eV": {"ωB97M-V": 4.74, "PBE0-D3(BJ)": 4.62, "r²SCAN-D4": 4.68, "B2GP-PLYP-D3(BJ)": 4.8}, "agreement": "They agree on its sign, and span 0.18 eV (4% of ωB97M-V's).", "of_which_eV": {"zero-point": -0.18, "spin–orbit": 0.07}, "dissociation_energy_of_Hf(OMe)3(SMe)⁻_into_these_in_ωB97M-V_eV": 4.37}, {"dissociative attachment": "e⁻ + Hf(OMe)3(SMe) → Hf(OMe)2(SMe) + OCH3⁻", "eV": {"ωB97M-V": 3.73, "PBE0-D3(BJ)": 3.61, "r²SCAN-D4": 3.58, "B2GP-PLYP-D3(BJ)": 3.79}, "agreement": "They agree on its sign, and span 0.21 eV (6% of ωB97M-V's).", "of_which_eV": {"zero-point": -0.17, "spin–orbit": 0.06}, "dissociation_energy_of_Hf(OMe)3(SMe)⁻_into_these_in_ωB97M-V_eV": 3.36}, {"ion pair": "e⁻ + Hf(OMe)3(SMe) → Hf(OMe)2(SMe)⁺ + OCH3⁻ + e⁻", "eV": {"ωB97M-V": 9.76, "PBE0-D3(BJ)": 9.63, "r²SCAN-D4": 9.62, "B2GP-PLYP-D3(BJ)": 9.76}, "agreement": "They agree on its sign, and span 0.14 eV (1% of ωB97M-V's).", "of_which_eV": {"zero-point": -0.12, "spin–orbit": 0.03}}]}, {"parts": [{"species": "Hf(OMe)3", "name": "trimethoxohafnium", "spins": {"Hf(OMe)3": "doublet", "Hf(OMe)3⁺": "singlet", "Hf(OMe)3⁻": "singlet"}, "in_ωB97M-V_eV": {"adiabatic ionisation energy": 5.93, "adiabatic electron affinity": 0.34}}, {"species": "SMe", "name": "methanethiyl radical", "spins": {"SMe": "doublet", "SMe⁺": "singlet", "SMe⁻": "singlet"}, "in_ωB97M-V_eV": {"adiabatic ionisation energy, to SMe⁺ (rearranged)": 7.86, "adiabatic electron affinity": 1.8}, "notes": ["SMe⁺ has 1 stretched or broken C–H bond (2.25 Å) and 1 new S–H contact at a bonding distance (1.35 Å).", "In the search's def2-SVP, the lowest form with the neutral's bonds is a triplet 1.2 eV higher, which may not be a minimum."]}], "thresholds": [{"bond dissociation energy at 0 K": "Hf(OMe)3(SMe) → Hf(OMe)3 + SMe", "eV": {"ωB97M-V": 3.89, "PBE0-D3(BJ)": 3.78, "r²SCAN-D4": 3.76, "B2GP-PLYP-D3(BJ)": 3.93}, "agreement": "They agree on its sign, and span 0.17 eV (4% of ωB97M-V's).", "of_which_eV": {"zero-point": -0.09, "spin–orbit": 0.03}}, {"dissociative ionisation": "e⁻ + Hf(OMe)3(SMe) → Hf(OMe)3⁺ + SMe + 2 e⁻", "eV": {"ωB97M-V": 9.83, "PBE0-D3(BJ)": 9.75, "r²SCAN-D4": 9.75, "B2GP-PLYP-D3(BJ)": 9.83}, "agreement": "They agree on its sign, and span 0.08 eV (1% of ωB97M-V's).", "of_which_eV": {"zero-point": -0.04, "spin–orbit": -0.01}, "dissociation_energy_of_Hf(OMe)3(SMe)⁺_into_these_in_ωB97M-V_eV": 1.82}, {"dissociative ionisation": "e⁻ + Hf(OMe)3(SMe) → Hf(OMe)3 + SMe⁺ (rearranged) + 2 e⁻", "eV": {"ωB97M-V": 11.75, "PBE0-D3(BJ)": 11.79, "r²SCAN-D4": 11.75, "B2GP-PLYP-D3(BJ)": 11.84}, "agreement": "They agree on its sign, and span 0.09 eV (1% of ωB97M-V's).", "of_which_eV": {"zero-point": -0.1, "spin–orbit": 0.04}, "dissociation_energy_of_Hf(OMe)3(SMe)⁺_into_these_in_ωB97M-V_eV": 3.75}, {"dissociative attachment": "e⁻ + Hf(OMe)3(SMe) → Hf(OMe)3⁻ + SMe", "eV": {"ωB97M-V": 3.56, "PBE0-D3(BJ)": 3.5, "r²SCAN-D4": 3.54, "B2GP-PLYP-D3(BJ)": 3.57}, "agreement": "They agree on its sign, and span 0.07 eV (2% of ωB97M-V's).", "of_which_eV": {"zero-point": -0.16, "spin–orbit": 0.04}, "dissociation_energy_of_Hf(OMe)3(SMe)⁻_into_these_in_ωB97M-V_eV": 3.19}, {"dissociative attachment": "e⁻ + Hf(OMe)3(SMe) → Hf(OMe)3 + SMe⁻", "eV": {"ωB97M-V": 2.1, "PBE0-D3(BJ)": 2.09, "r²SCAN-D4": 2.06, "B2GP-PLYP-D3(BJ)": 2.21}, "agreement": "They agree on its sign, and span 0.15 eV (7% of ωB97M-V's).", "of_which_eV": {"zero-point": -0.08, "spin–orbit": 0.04}, "dissociation_energy_of_Hf(OMe)3(SMe)⁻_into_these_in_ωB97M-V_eV": 1.73}, {"ion pair": "e⁻ + Hf(OMe)3(SMe) → Hf(OMe)3⁺ + SMe⁻ + e⁻", "eV": {"ωB97M-V": 8.03, "PBE0-D3(BJ)": 8.06, "r²SCAN-D4": 8.06, "B2GP-PLYP-D3(BJ)": 8.11}, "agreement": "They agree on its sign, and span 0.08 eV (1% of ωB97M-V's).", "of_which_eV": {"zero-point": -0.03, "spin–orbit": 0.0}}]}], "notes": ["In ωB97M-V the lowest dissociative ionisation here is e⁻ + Hf(OMe)3(SMe) → Hf(OMe)3⁺ + SMe + 2 e⁻, at 9.83 eV. It's the lowest in the other methods too.", "In ωB97M-V the lowest dissociative attachment here is e⁻ + Hf(OMe)3(SMe) → Hf(OMe)3 + SMe⁻, at 2.10 eV. It's the lowest in the other methods too."]}, "structures": [{"species": "Hf(OMe)3(SMe)", "spin": "singlet", "in_ωB97X-D3(BJ)": {"parts": [{"part": "Hf", "count": 1, "Hirshfeld_charge_e": 0.77}, {"part": "OMe", "count": 2, "distances_Å": {"Hf–O": 1.925}, "Hirshfeld_charge_e": -0.2}, {"part": "OMe", "count": 1, "distances_Å": {"Hf–O": 1.915}, "Hirshfeld_charge_e": -0.19}, {"part": "SMe", "count": 1, "distances_Å": {"Hf–S": 2.444}, "Hirshfeld_charge_e": -0.17}], "angles_degrees": {"O–Hf–O": [109, 111], "O–Hf–S": [107, 109]}, "zero_point_energy_eV": 4.453, "atoms_Å": "Hf 0.000 0.000 0.000; C 3.199 -0.881 0.003; O 1.864 -0.479 0.004; H 3.294 -1.925 -0.346; H 3.624 -0.819 1.020; H 3.801 -0.239 -0.664; C -0.513 2.651 -1.928; O -0.263 1.548 -1.113; H 0.421 3.018 -2.388; H -0.958 3.474 -1.342; H -1.216 2.389 -2.738; C -1.835 -2.510 -1.129; O -1.096 -1.463 -0.574; H -1.173 -3.342 -1.424; H -2.567 -2.891 -0.396; H -2.386 -2.169 -2.023; C 0.568 1.891 2.312; S -0.675 0.554 2.283; H 0.069 2.861 2.439; H 1.172 1.953 1.388; H 1.266 1.729 3.143"}}, {"species": "Hf(OMe)3(SMe)⁺", "spin": "doublet", "⟨S²⟩_in_ωB97M-V": 0.75, "starts_relaxed": {"by the learned potential": 36, "by DFT": 3}, "in_ωB97X-D3(BJ)": {"parts": [{"part": "Hf", "count": 1, "Hirshfeld_charge_e": 0.89, "Hirshfeld_spin": 0.03}, {"part": "OMe", "count": 3, "distances_Å": {"Hf–O": 1.899}, "Hirshfeld_charge_e": -0.12, "Hirshfeld_spin": 0.01}, {"part": "SMe", "count": 1, "distances_Å": {"Hf–S": 2.639}, "Hirshfeld_charge_e": 0.46, "Hirshfeld_spin": 0.95}], "angles_degrees": {"O–Hf–O": [115, 116, 117], "O–Hf–S": [100, 106]}, "zero_point_energy_eV": 4.462, "atoms_Å": "Hf 0.000 0.000 0.000; C 3.217 -0.745 0.046; O 1.855 -0.376 0.153; H 3.302 -1.764 -0.360; H 3.684 -0.718 1.043; H 3.745 -0.043 -0.616; C -0.724 2.818 -1.563; O -0.408 1.683 -0.777; H -1.507 2.565 -2.293; H 0.174 3.166 -2.096; H -1.090 3.626 -0.911; C -1.888 -2.517 -1.004; O -1.118 -1.445 -0.489; H -2.524 -2.159 -1.827; H -1.222 -3.311 -1.375; H -2.525 -2.925 -0.205; C 0.577 1.865 2.780; S -0.563 0.517 2.526; H 0.452 2.276 3.789; H 0.404 2.637 2.013; H 1.601 1.478 2.643"}}, {"species": "Hf(OMe)3(SMe)⁻", "spin": "doublet", "⟨S²⟩_in_ωB97M-V": 0.75, "starts_relaxed": {"by the learned potential": 36, "by DFT": 3}, "in_ωB97X-D3(BJ)": {"parts": [{"part": "Hf", "count": 1, "Hirshfeld_charge_e": 0.43, "Hirshfeld_spin": 0.84}, {"part": "OMe", "count": 2, "distances_Å": {"Hf–O": 1.997}, "Hirshfeld_charge_e": -0.35, "Hirshfeld_spin": 0.03}, {"part": "OMe", "count": 1, "distances_Å": {"Hf–O": 1.986}, "Hirshfeld_charge_e": -0.34, "Hirshfeld_spin": 0.04}, {"part": "SMe", "count": 1, "distances_Å": {"Hf–S": 2.558}, "Hirshfeld_charge_e": -0.39, "Hirshfeld_spin": 0.04}], "angles_degrees": {"O–Hf–O": [94, 98, 166], "O–Hf–S": [83, 92, 136]}, "zero_point_energy_eV": 4.409, "atoms_Å": "Hf 0.000 0.000 0.000; C 2.775 -1.340 -0.524; O 1.940 -0.233 -0.414; H 2.202 -2.283 -0.626; H 3.433 -1.441 0.364; H 3.436 -1.249 -1.410; C -0.425 3.300 0.130; O -0.030 1.981 0.147; H -0.206 3.805 1.095; H -1.514 3.408 -0.054; H 0.098 3.872 -0.664; C -1.314 -2.991 -0.167; O -0.430 -1.932 -0.245; H -0.778 -3.955 -0.034; H -2.014 -2.880 0.686; H -1.927 -3.081 -1.088; C -1.569 1.402 2.832; S -1.467 -0.247 2.080; H -0.569 1.845 2.955; H -2.042 1.325 3.824; H -2.170 2.087 2.215"}}], "run_times": ["ωB97X-D3(BJ) relaxations of a neutral species, with its vibrations, and its single points in four functionals and with spin–orbit coupling, and its ions at that structure, its Hartree–Fock orbitals and its dipole in small fields, in PySCF (21 atoms): 826 s on 16 vCPUs (Intel Xeon).", "search over the ions' shapes, conformers and spins, with the learned potential OrbMol-v2, 5 runs (5 to 21 atoms): 27 to 161 s each on 4 vCPUs (AMD EPYC).", "ωB97X-D3(BJ) relaxations of a cation, with its vibrations, and its single points in four functionals and with spin–orbit coupling, in PySCF (21 atoms): 1,071 s on 16 vCPUs (AMD EPYC).", "ωB97X-D3(BJ) relaxations of an anion, with its vibrations, and its single points in four functionals and with spin–orbit coupling, in PySCF (21 atoms): 2,216 s on 16 vCPUs (Intel Xeon).", "search over shapes, conformers and spins, with the learned potential OrbMol-v2 (16 atoms): 36 s on 4 vCPUs (AMD EPYC).", "ωB97X-D3(BJ) relaxations of a neutral species, with its vibrations, and its single points in four functionals and with spin–orbit coupling, and its ions at that structure, its Hartree–Fock orbitals and its dipole in small fields, in PySCF, 2 runs (16 atoms): 1,121 to 1,125 s each on 8 vCPUs (AMD EPYC).", "ωB97X-D3(BJ) relaxations of a cation, with its vibrations, and its single points in four functionals and with spin–orbit coupling, in PySCF, 2 runs (16 atoms): 555 to 615 s each on 8 vCPUs (AMD EPYC).", "ωB97X-D3(BJ) relaxations of an anion, with its vibrations, and its single points in four functionals and with spin–orbit coupling, in PySCF, 2 runs (16 atoms): 1,238 to 1,616 s each on 8 vCPUs (AMD EPYC).", "ωB97X-D3(BJ) relaxations of a neutral species, with its vibrations, and its single points in four functionals and with spin–orbit coupling, and its ions at that structure, its Hartree–Fock orbitals and its dipole in small fields, in PySCF, 2 runs (5 atoms): 64 to 114 s each on 4 vCPUs (AMD EPYC).", "ωB97X-D3(BJ) relaxations of a cation, with its vibrations, and its single points in four functionals and with spin–orbit coupling, in PySCF, 2 runs (5 atoms): 71 to 112 s each on 4 vCPUs (AMD EPYC).", "ωB97X-D3(BJ) relaxations of an anion, with its vibrations, and its single points in four functionals and with spin–orbit coupling, in PySCF, 2 runs (5 atoms): 70 to 72 s each on 4 vCPUs (AMD EPYC)."]}